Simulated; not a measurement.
{"formula": "Rb2AmO4", "space_group": "I4/mmm", "property": "effective masses", "method": {"name": "r²SCAN without spin–orbit coupling or phonons, as the bare bands' conductivity masses, averaged over each edge's carriers at 300 K", "program": "The DFT code and BoltzTraP2 26.3.1"}, "notes": ["A carrier's mass is the harmonic mean over directions.", "The distance to the next band is the least at one k-point, among the states within 0.1 eV of the edge.", "The masses are averaged over magnetic domains.", "The moments are held in their order, which a real crystal may have lost at 300 K. Another order, even of nearly the same energy, can halve or double a heavy mass.", "Values are capped at 50 mₑ. A heavier mass is only rough, and the interpolation's noise can make it far too light.", "In reality an actinide's 5f bands are much changed by spin–orbit coupling and by correlation, which are left out, so the figures for any edge that is made of them are only a rough guide.", "The remaining notes are on the crystal's structure and ground state.", "Nearly all the compounds of Am from which the hull is built are copies of like elements' compounds, so a missing competing phase is likelier than usual.", "A partly filled 5f shell has several states in r²SCAN, and a calculation can end in one that is up to 0.1 eV per atom above the lowest, with another gap and another ranking of the magnetic orders. In our tests against measurement, r²SCAN bound trivalent americium too weakly, by about 0.8 eV for each Am atom, and tetravalent by 0.4. So it can make americium divalent where it really isn't.", "r²SCAN puts the filled 5f levels of americium too high and the empty ones too low, so the real gap may be much wider than r²SCAN's, as it was by 1.5 to 2 eV in our tests of three dioxides.", "r²SCAN can choose the wrong magnetic order, or give one to a crystal that really has none."], "caution": "Some of these results are doubtful; see the notes after them.", "values": {"electron_mass_mₑ": 4.2, "electron_masses_by_direction_mₑ": {"in the ab plane": 2.8, "along c": "over 50"}, "electron_density_of_states_mass_mₑ": 9.1, "effective_density_of_conduction_states_at_300_K_per_cm3": 6.9e+20, "distance_to_the_next_conduction_band_of_its_spin_eV": 0.19, "hole_mass_mₑ": 4.6, "hole_masses_by_direction_mₑ": {"in the ab plane": 3.1, "along c": "over 50"}, "hole_density_of_states_mass_mₑ": 6.2, "effective_density_of_valence_states_at_300_K_per_cm3": 3.9e+20, "distance_to_the_next_valence_band_of_its_spin_eV": 0.14}, "structure": {"cell": {"a": 4.356, "c": 13.706}, "sites": [["Rb", "4e", 0, 0, 0.3522], ["Am", "2a", 0, 0, 0], ["O", "4c", 0, 0.5, 0], ["O", "4e", 0, 0, 0.1372]], "relaxed_in": "r²SCAN", "starting_structure": "a guess, made by putting other elements into another crystal's structure, with its cell estimated from like compounds, by learned potentials and a fit to DFT's volumes"}, "ground_state": {"method": "r²SCAN", "program": "dft", "energy_above_hull_meV_per_atom": 0, "magnetic_order": "antiferromagnetic"}, "notes_on_the_results": {"notes": ["Electrons: 2.80 mₑ in the ab plane and 3100 along c, with a harmonic mean of 4.19. Their density-of-states mass, with all bands and valleys, is 9.09 mₑ. At the edge's own wavevector, the next band of its spin lies 0.23 eV higher. Among the states within 0.1 eV of the edge, that vertical distance falls to about 0.19 eV.", "Holes: 3.14 mₑ in the ab plane and 88 along c, with a harmonic mean of 4.63. Their density-of-states mass, with all bands and valleys, is 6.24 mₑ. At the edge's own wavevector, the next band of its spin lies 0.23 eV lower. Among the states within 0.1 eV of the edge, that vertical distance falls to about 0.14 eV.", "The gap of these bands, 0.33 eV, is well under HSE06's, 1.66, so their edges may be other states than the real ones, or have other shapes.", "The magnetic cell is twice as large as the crystal's primitive cell. That folds the bands, so the next band can be the same one, brought from another wavevector.", "The remaining notes are on the crystal's structure and ground state.", "One compound that might be among its lowest competing phases, Rb₈Am₉O₃₁ (structure by analogy, space group Pbcn, with 192 atoms in its primitive cell), went uncalculated, so the energy above the hull may be too low.", "The ground state's moments on americium are the spins alone, without the orbital moments that spin–orbit coupling brings. The real moments on americium, and their order, may be quite different, or they may vanish."], "on_the_method": {"known_error": "We have no test on magnets or on bands as narrow as its electrons' and holes', whose masses depend strongly on the functional, and whose real carriers often hop as small polarons."}}, "run_times": {"this_property": ["r²SCAN single point with band energies, 5 runs (14 atoms, 144 k-points, spin-polarised): from 28 s (bands at 320 k-points) to 79 s (bands at 287 k-points) on 16 vCPUs, summing to 4.2 min.", "BoltzTraP2, band interpolation and Boltzmann transport (14 atoms, 8 bands, 578 irreducible k-points): 6 s on 4 vCPUs (AMD EPYC).", "Together these used 68 vCPU-minutes."]}}